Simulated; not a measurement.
{"formula": "La2Cu4Al5", "space_group": "Fmmm", "property": "plasma frequency and Fermi velocity", "method": {"name": "r²SCAN", "program": "The DFT code and BoltzTraP2 26.3.1", "known_error": "In our tests on 28 metals, its plasma frequencies missed the measured ones by 13% in the median and were mostly too high, most of all in the magnets Fe and FeSn, at 1.7 and 2.6 times the measured."}, "notes": ["BoltzTraP2 interpolated the bands from 587 irreducible k-points. The sums over the Fermi surface are at 300 K, without spin–orbit coupling. The plasma frequency is Drude's, unscreened. All electrons are taken to have one mean free path λ, which isn't calculated. Correlations that make electrons heavier are left out."], "structure": {"cell": {"a": 5.362, "b": 9.707, "c": 15.712}, "sites": [["La", "8i", 0, 0, 0.368], ["Cu", "16m", 0, 0.1644, 0.129], ["Al", "4a", 0, 0, 0], ["Al", "8e", 0.25, 0.25, 0], ["Al", "8f", 0.25, 0.25, 0.25]], "relaxed_in": "r²SCAN", "starting_structure": "a calculated one from the Alexandria database"}, "values": {"plasma_frequency_eV": 3.13, "rms_fermi_velocity_1e5_m_per_s": 4.47, "resistivity_times_mean_free_path_1e-16_ohm_m2": 25.1, "lowest_plasma_frequency_eV": 2.63, "highest_plasma_frequency_eV": 3.47, "resistivity_times_mean_free_path_along_best_axis_1e-16_ohm_m2": 20.1, "resistivity_times_mean_free_path_along_worst_axis_1e-16_ohm_m2": 34.9}, "ground_state": {"method": "r²SCAN", "program": "dft", "energy_above_hull_meV_per_atom": 79, "magnetic_order": "none"}, "notes_on_the_results": {"notes": ["The plasma frequency is 3.47 eV along b, 3.25 along a and 2.63 along c, with a root mean square of 3.13. On their own k-mesh, these sums have 0.35 states per eV and atom at the Fermi level.", "The resistivity times λ is 20.1 × 10⁻¹⁶ Ω m² along b, 24.3 along a and 34.9 along c, with a harmonic mean of 25.1."]}, "run_times": {"this_property": ["r²SCAN single point with band energies, 5 runs (11 atoms, 240 k-points): from 11 s (bands at 176 k-points) to 27 s (bands at 72 k-points) on 16 vCPUs, summing to 96 s.", "BoltzTraP2, band interpolation and Boltzmann transport, 3 runs (11 atoms, 5 bands): from 4 s (72 irreducible k-points) to 6 s (587 irreducible k-points) on 4 vCPUs (Intel Xeon), summing to 15 s.", "Together these used 27 vCPU-minutes."]}}